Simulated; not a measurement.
{"formula": "LaSbF8", "space_group": "P2_1/m", "property": "shifts of the vibrations at Γ with pressure", "method": {"name": "harmonic modes at Γ, from force constants by perturbation theory in r²SCAN, in cells with 2% less and more volume, with the shape and atoms relaxed", "program": "The DFT code, with our own scripts for the modes and their slopes", "known_error": "In our tests on 14 insulators without moments, half of 62 measured slopes, all under 10 cm⁻¹ per GPa, were met within 0.4, and nine in ten within 1.1."}, "notes": ["A Grüneisen parameter is −d ln ν/d ln V, and a slope is that times the frequency over the bulk modulus, both at zero pressure and 0 K.", "In our tests, two codes' Grüneisen parameters differed by up to 0.15 for lines above 170 cm⁻¹, and mostly by up to 0.4 for those from 90 to 150, and none under 90 was compared. For a line near 90 cm⁻¹ that pressure softens fast, they were −5.9 and −4.4.", "Polar modes are taken at their transverse frequencies.", "The cell's angles change too, so the axes' changes needn't add up to the volume's.", "The values leave out spin–orbit coupling.", "The remaining notes are on the crystal's structure and ground state.", "The gap of a halide in r²SCAN is typically 25 to 35% too narrow, by our tests."], "caution": "Some of these results are doubtful; see the notes after them.", "structure": {"cell": {"a": 6.434, "b": 6.782, "c": 7.307, "beta": 105.86}, "sites": [["La", "2e", 0.0855, 0.25, 0.415], ["Sb", "2e", 0.6945, 0.25, 0.8082], ["F", "2e", 0.4591, 0.25, 0.9086], ["F", "2e", 0.5089, 0.25, 0.5567], ["F", "2e", 0.8826, 0.25, 0.0611], ["F", "2e", 0.9497, 0.25, 0.7239], ["F", "4f", 0.1967, 0.5255, 0.6045], ["F", "4f", 0.2839, 0.0296, 0.2035]], "relaxed_in": "r²SCAN", "starting_structure": "a guess, made by putting other elements into another crystal's structure, and relaxing or resizing it with learned potentials"}, "values": {"highest_mode_slope_cm-1_per_GPa": 2.4, "highest_mode_gruneisen_parameter": 0.11, "least_gruneisen_parameter_of_modes_from_50_cm-1": -1.8, "modes": [{"frequency_cm-1": 53, "symmetry": "Bg", "allowed_in": "Raman", "gruneisen_parameter": -1.8, "slope_cm-1_per_GPa": -3.0, "kinetic_energy_and_motion": "F 78%, Sb 22%"}, {"frequency_cm-1": 57, "symmetry": "Au", "allowed_in": "infrared", "gruneisen_parameter": -0.6, "slope_cm-1_per_GPa": -1.1, "kinetic_energy_and_motion": "F 64%, La 29%"}, {"frequency_cm-1": 58, "symmetry": "Ag", "allowed_in": "Raman", "gruneisen_parameter": -0.1, "slope_cm-1_per_GPa": -0.3, "kinetic_energy_and_motion": "La 39%, Sb 36%, F 25%; shifts SbF₆ groups"}, {"frequency_cm-1": 75, "symmetry": "Bu", "allowed_in": "infrared", "gruneisen_parameter": 2.2, "slope_cm-1_per_GPa": 5.5, "kinetic_energy_and_motion": "F 67%, La 24%"}, {"frequency_cm-1": 75, "symmetry": "Bg", "allowed_in": "Raman", "gruneisen_parameter": 1.3, "slope_cm-1_per_GPa": 3.3, "kinetic_energy_and_motion": "F 70%, Sb 30%"}, {"frequency_cm-1": 81, "symmetry": "Ag", "allowed_in": "Raman", "gruneisen_parameter": 3.5, "slope_cm-1_per_GPa": 9.3, "kinetic_energy_and_motion": "F 61%, Sb 39%; shifts SbF₆ groups"}, {"frequency_cm-1": 88, "symmetry": "Bg", "allowed_in": "Raman", "gruneisen_parameter": 0.8, "slope_cm-1_per_GPa": 2.2, "kinetic_energy_and_motion": "F 97%; turns SbF₆ groups"}, {"frequency_cm-1": 89, "symmetry": "Ag", "allowed_in": "Raman", "gruneisen_parameter": 0.9, "slope_cm-1_per_GPa": 2.6, "kinetic_energy_and_motion": "F 69%, Sb 17%"}, {"frequency_cm-1": 92, "symmetry": "Au", "allowed_in": "infrared", "gruneisen_parameter": 3.1, "slope_cm-1_per_GPa": 9.3, "kinetic_energy_and_motion": "F 74%, La 19%; turns SbF₆ groups"}, {"frequency_cm-1": 109, "symmetry": "Ag", "allowed_in": "Raman", "gruneisen_parameter": 2.3, "slope_cm-1_per_GPa": 8.2, "kinetic_energy_and_motion": "F 56%, La 33%"}, {"frequency_cm-1": 111, "symmetry": "Au", "allowed_in": "infrared", "gruneisen_parameter": -0.1, "slope_cm-1_per_GPa": -0.3, "kinetic_energy_and_motion": "F 98%; turns SbF₆ groups"}, {"frequency_cm-1": 118, "symmetry": "Bu", "allowed_in": "infrared", "gruneisen_parameter": 2.0, "slope_cm-1_per_GPa": 8.0, "kinetic_energy_and_motion": "La 42%, F 32%, Sb 26%"}, {"frequency_cm-1": 134, "symmetry": "Ag", "allowed_in": "Raman", "gruneisen_parameter": 0.6, "slope_cm-1_per_GPa": 2.7, "kinetic_energy_and_motion": "La 92%"}, {"frequency_cm-1": 144, "symmetry": "Au", "allowed_in": "infrared", "gruneisen_parameter": 0.7, "slope_cm-1_per_GPa": 3.1, "kinetic_energy_and_motion": "F 92%"}, {"frequency_cm-1": 144, "symmetry": "Bu", "allowed_in": "infrared", "gruneisen_parameter": 1.5, "slope_cm-1_per_GPa": 7.3, "kinetic_energy_and_motion": "F 67%, La 23%"}, {"frequency_cm-1": 146, "symmetry": "Bg", "allowed_in": "Raman", "gruneisen_parameter": 0.4, "slope_cm-1_per_GPa": 2.0, "kinetic_energy_and_motion": "F 100%"}, {"frequency_cm-1": 158, "symmetry": "Ag", "allowed_in": "Raman", "gruneisen_parameter": 1.1, "slope_cm-1_per_GPa": 5.7, "kinetic_energy_and_motion": "F 89%"}, {"frequency_cm-1": 166, "symmetry": "Bg", "allowed_in": "Raman", "gruneisen_parameter": 0.2, "slope_cm-1_per_GPa": 1.0, "kinetic_energy_and_motion": "F 53%, La 46%"}, {"frequency_cm-1": 167, "symmetry": "Bu", "allowed_in": "infrared", "gruneisen_parameter": 0.2, "slope_cm-1_per_GPa": 1.2, "kinetic_energy_and_motion": "F 89%; bends SbF₆ groups"}, {"frequency_cm-1": 183, "symmetry": "Bg", "allowed_in": "Raman", "gruneisen_parameter": 0.6, "slope_cm-1_per_GPa": 3.6, "kinetic_energy_and_motion": "F 66%, La 33%"}, {"frequency_cm-1": 188, "symmetry": "Au", "allowed_in": "infrared", "gruneisen_parameter": 0.33, "slope_cm-1_per_GPa": 2.0, "kinetic_energy_and_motion": "F 97%"}, {"frequency_cm-1": 195, "symmetry": "Ag", "allowed_in": "Raman", "gruneisen_parameter": 0.28, "slope_cm-1_per_GPa": 1.8, "kinetic_energy_and_motion": "F 96%; bends SbF₆ groups"}, {"frequency_cm-1": 206, "symmetry": "Bu", "allowed_in": "infrared", "gruneisen_parameter": 0.29, "slope_cm-1_per_GPa": 1.9, "kinetic_energy_and_motion": "F 90%"}, {"frequency_cm-1": 218, "symmetry": "Ag", "allowed_in": "Raman", "gruneisen_parameter": 0.81, "slope_cm-1_per_GPa": 5.8, "kinetic_energy_and_motion": "F 96%; bends SbF₆ groups"}, {"frequency_cm-1": 220, "symmetry": "Bu", "allowed_in": "infrared", "gruneisen_parameter": 1.01, "slope_cm-1_per_GPa": 7.3, "kinetic_energy_and_motion": "F 99%; bends SbF₆ groups"}, {"frequency_cm-1": 247, "symmetry": "Au", "allowed_in": "infrared", "gruneisen_parameter": 0.18, "slope_cm-1_per_GPa": 1.4, "kinetic_energy_and_motion": "F 89%; bends SbF₆ groups"}, {"frequency_cm-1": 254, "symmetry": "Au", "allowed_in": "infrared", "gruneisen_parameter": 0.25, "slope_cm-1_per_GPa": 2.1, "kinetic_energy_and_motion": "F 91%; bends SbF₆ groups"}, {"frequency_cm-1": 254, "symmetry": "Ag", "allowed_in": "Raman", "gruneisen_parameter": 0.5, "slope_cm-1_per_GPa": 4.2, "kinetic_energy_and_motion": "F 91%; bends SbF₆ groups"}, {"frequency_cm-1": 255, "symmetry": "Bg", "allowed_in": "Raman", "gruneisen_parameter": 0.28, "slope_cm-1_per_GPa": 2.4, "kinetic_energy_and_motion": "F 97%; bends SbF₆ groups"}, {"frequency_cm-1": 256, "symmetry": "Bu", "allowed_in": "infrared", "gruneisen_parameter": -0.14, "slope_cm-1_per_GPa": -1.1, "kinetic_energy_and_motion": "F 81%, Sb 15%; bends SbF₆ groups"}, {"frequency_cm-1": 272, "symmetry": "Bg", "allowed_in": "Raman", "gruneisen_parameter": 0.35, "slope_cm-1_per_GPa": 3.1, "kinetic_energy_and_motion": "F 86%; bends SbF₆ groups"}, {"frequency_cm-1": 280, "symmetry": "Bu", "allowed_in": "infrared", "gruneisen_parameter": 0.06, "slope_cm-1_per_GPa": 0.5, "kinetic_energy_and_motion": "F 82%, Sb 18%; bends SbF₆ groups"}, {"frequency_cm-1": 280, "symmetry": "Au", "allowed_in": "infrared", "gruneisen_parameter": 0.54, "slope_cm-1_per_GPa": 5.0, "kinetic_energy_and_motion": "F 93%; stretches La–F"}, {"frequency_cm-1": 284, "symmetry": "Au", "allowed_in": "infrared", "gruneisen_parameter": 0.99, "slope_cm-1_per_GPa": 9.2, "kinetic_energy_and_motion": "F 91%; stretches La–F"}, {"frequency_cm-1": 289, "symmetry": "Ag", "allowed_in": "Raman", "gruneisen_parameter": 0.41, "slope_cm-1_per_GPa": 3.9, "kinetic_energy_and_motion": "F 82%, Sb 17%; bends SbF₆ groups"}, {"frequency_cm-1": 289, "symmetry": "Bg", "allowed_in": "Raman", "gruneisen_parameter": 0.89, "slope_cm-1_per_GPa": 8.5, "kinetic_energy_and_motion": "F 98%; stretches La–F"}, {"frequency_cm-1": 294, "symmetry": "Ag", "allowed_in": "Raman", "gruneisen_parameter": 0.57, "slope_cm-1_per_GPa": 5.5, "kinetic_energy_and_motion": "F 83%, Sb 17%; bends SbF₆ groups"}, {"frequency_cm-1": 295, "symmetry": "Bu", "allowed_in": "infrared", "gruneisen_parameter": 0.67, "slope_cm-1_per_GPa": 6.5, "kinetic_energy_and_motion": "F 86%; bends SbF₆ groups"}, {"frequency_cm-1": 306, "symmetry": "Bg", "allowed_in": "Raman", "gruneisen_parameter": -0.11, "slope_cm-1_per_GPa": -1.1, "kinetic_energy_and_motion": "F 89%; bends SbF₆ groups"}, {"frequency_cm-1": 307, "symmetry": "Au", "allowed_in": "infrared", "gruneisen_parameter": 0.04, "slope_cm-1_per_GPa": 0.4, "kinetic_energy_and_motion": "F 94%; bends SbF₆ groups"}, {"frequency_cm-1": 312, "symmetry": "Ag", "allowed_in": "Raman", "gruneisen_parameter": 0.74, "slope_cm-1_per_GPa": 7.5, "kinetic_energy_and_motion": "F 90%; bends SbF₆ groups"}, {"frequency_cm-1": 332, "symmetry": "Bu", "allowed_in": "infrared", "gruneisen_parameter": 0.52, "slope_cm-1_per_GPa": 5.7, "kinetic_energy_and_motion": "F 81%, La 17%; stretches La–F"}, {"frequency_cm-1": 373, "symmetry": "Bg", "allowed_in": "Raman", "gruneisen_parameter": 0.22, "slope_cm-1_per_GPa": 2.7, "kinetic_energy_and_motion": "F 89%; stretches La–F"}, {"frequency_cm-1": 382, "symmetry": "Ag", "allowed_in": "Raman", "gruneisen_parameter": 0.11, "slope_cm-1_per_GPa": 1.4, "kinetic_energy_and_motion": "F 98%; stretches La–F"}, {"frequency_cm-1": 408, "symmetry": "Bu", "allowed_in": "infrared", "gruneisen_parameter": 0.46, "slope_cm-1_per_GPa": 6.2, "kinetic_energy_and_motion": "F 96%; stretches La–F"}, {"frequency_cm-1": 534, "symmetry": "Ag", "allowed_in": "Raman", "gruneisen_parameter": 0.39, "slope_cm-1_per_GPa": 6.8, "kinetic_energy_and_motion": "F 100%; stretches Sb–F antisymmetrically"}, {"frequency_cm-1": 556, "symmetry": "Bu", "allowed_in": "infrared", "gruneisen_parameter": 0.39, "slope_cm-1_per_GPa": 7.2, "kinetic_energy_and_motion": "F 99%; stretches Sb–F antisymmetrically"}, {"frequency_cm-1": 557, "symmetry": "Ag", "allowed_in": "Raman", "gruneisen_parameter": 0.33, "slope_cm-1_per_GPa": 6.0, "kinetic_energy_and_motion": "F 98%; stretches Sb–F antisymmetrically"}, {"frequency_cm-1": 576, "symmetry": "Bu", "allowed_in": "infrared", "gruneisen_parameter": 0.31, "slope_cm-1_per_GPa": 6.0, "kinetic_energy_and_motion": "F 100%; stretches Sb–F antisymmetrically"}, {"frequency_cm-1": 611, "symmetry": "Au", "allowed_in": "infrared", "gruneisen_parameter": 0.14, "slope_cm-1_per_GPa": 2.9, "kinetic_energy_and_motion": "F 79%, Sb 21%; stretches Sb–F antisymmetrically"}, {"frequency_cm-1": 614, "symmetry": "Bg", "allowed_in": "Raman", "gruneisen_parameter": 0.14, "slope_cm-1_per_GPa": 2.9, "kinetic_energy_and_motion": "F 78%, Sb 22%; stretches Sb–F antisymmetrically"}, {"frequency_cm-1": 614, "symmetry": "Bu", "allowed_in": "infrared", "gruneisen_parameter": 0.38, "slope_cm-1_per_GPa": 7.6, "kinetic_energy_and_motion": "F 80%, Sb 20%; stretches Sb–F antisymmetrically"}, {"frequency_cm-1": 620, "symmetry": "Ag", "allowed_in": "Raman", "gruneisen_parameter": 0.35, "slope_cm-1_per_GPa": 7.2, "kinetic_energy_and_motion": "F 79%, Sb 21%; stretches Sb–F antisymmetrically"}, {"frequency_cm-1": 630, "symmetry": "Bu", "allowed_in": "infrared", "gruneisen_parameter": 0.26, "slope_cm-1_per_GPa": 5.3, "kinetic_energy_and_motion": "F 97%; stretches Sb–F"}, {"frequency_cm-1": 636, "symmetry": "Ag", "allowed_in": "Raman", "gruneisen_parameter": 0.26, "slope_cm-1_per_GPa": 5.5, "kinetic_energy_and_motion": "F 98%; stretches Sb–F symmetrically"}, {"frequency_cm-1": 690, "symmetry": "Bu", "allowed_in": "infrared", "gruneisen_parameter": 0.13, "slope_cm-1_per_GPa": 3.0, "kinetic_energy_and_motion": "F 83%, Sb 17%; stretches Sb–F antisymmetrically"}, {"frequency_cm-1": 693, "symmetry": "Ag", "allowed_in": "Raman", "gruneisen_parameter": 0.11, "slope_cm-1_per_GPa": 2.4, "kinetic_energy_and_motion": "F 82%, Sb 18%; stretches Sb–F antisymmetrically"}], "bulk_modulus_GPa": 30, "percent_change_of_axes_for_1_percent_of_volume": {"a": 0.61, "b": 0.22, "c": 0.26}}, "ground_state": {"method": "r²SCAN", "program": "dft", "energy_above_hull_meV_per_atom": 0, "magnetic_order": "none"}, "notes_on_the_results": {"notes": ["In its harmonic spectrum, by frozen waves, a mode at Γ or on the zone's boundary is too soft, beside the calculation's noise, to be sure of its frequency or that it's real."]}, "run_times": {"this_property": ["r²SCAN relaxation in a fixed cell, 9 runs (20 atoms, 120 k-points): from 15 s to 48 s (both of those: 3 steps) on 16 vCPUs (AMD EPYC), summing to 3.8 min.", "r²SCAN DFPT Γ-point phonons with their ground state, 3 runs (20 atoms, 36 k-points): 41 to 48 s each on 16 vCPUs (Intel Xeon), summing to 2.2 min.", "Together these used 95 vCPU-minutes."]}}